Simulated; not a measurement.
{"formula": "TiVRu2", "space_group": "Fm-3m", "property": "altermagnetism and spin splitting", "method": {"name": "r²SCAN", "program": "dft", "known_error": "Its classing of a given order agreed with a second analysis for all 137 antiferromagnets in our tests, so it is as sure as the calculated order and structure."}, "notes": ["The remaining notes are on the crystal's structure and ground state.", "r²SCAN can give a metal moments that are too large, or that the real one lacks, and can choose the wrong order."], "caution": "The crystal's structure or ground state is in some doubt; see the notes after the results.", "structure": {"cell": {"a": 6.056}, "sites": [["Ti", "4a", 0, 0, 0], ["V", "4b", 0.5, 0.5, 0.5], ["Ru", "8c", 0.25, 0.25, 0.25]], "relaxed_in": "r²SCAN", "starting_structure": "a calculated one from the Materials Project"}, "values": {"is_altermagnet": false, "largest_spin_moment_within_a_sphere_μB": 0.67}, "ground_state": {"method": "r²SCAN", "program": "dft", "energy_above_hull_meV_per_atom": 38, "magnetic_order": "antiferromagnetic"}, "notes_on_the_results": {"notes": ["In the calculated order, spins are opposed in 2/3 of the V–V pairs at 4.28 Å and in none at 6.06 Å. The real crystal's pattern can be another.", "It isn't an altermagnet, since a translation takes one spin's atoms to the other's, which makes the two spins' bands the same at every k-point. None of the orders that were searched is one.", "The remaining notes are on the crystal's structure and ground state.", "In its magnetic order, a distortion strains the crystal by up to 0.4%, which is averaged out in the structure that is given."]}}